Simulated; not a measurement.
{"film": "amorphous InGaZnO₄", "defect": "one H in an oxygen vacancy", "series": "Single H atoms in oxygen vacancies in amorphous InGaZnO₄, from site to site", "method": "Plane-wave PAW DFT in our DFT code, at the one k-point (¼, ¼, ¼) and at the film's own fixed lattice. r²SCAN found the structures, with the middle of a smooth cutoff at 330 eV in the searches and then at 540 eV. HSE06, DD-PBE0 and HISS are single points at those structures, at 510 eV. DD-PBE0 has 1/ε∞ = 0.276 of exact exchange, by the film's calculated ε∞, and HISS is a double range-separated hybrid. An even number of electrons was relaxed without spin, and then tested for a lower magnetic state in r²SCAN, but in the hybrids only at saddles with a narrow gap. \"HSE06, relaxed\" is no single point, but has each structure converged again in HSE06. At each charge DFT relaxed starting structures about the site, and for a full shell that stayed there a learned potential proposed more. The lowest form at the site was taken, which needn't be the lowest in the cell. Where hops were searched, it then settled, step by step, into any lower minimum that it reaches with its electrons kept, either over less than 0.2 eV or, if that minimum is no hop away, by a way no higher than its lowest hop. Values are for the settled form unless they say otherwise. Only forms with the H on metal were searched, and a hydroxyl beside trapped electrons may lie lower. Further electrons count as the defect's if a metal within 4.2 Å of the H has a good share of them, so their trap may be a new bond beside it. Some starts at −1 moved metals or an O by 1 to 3 Å to make room for one, and how fast such a form arises is unknown. The learned potential followed up only the first round of those starts, and only where that gave a new or lower form. A formation energy has the Fermi level at the conduction edge, counts O from ½O₂ and H from ½H₂ at rest, and has Kumagai and Oba's correction for a charge's images. A level (q/q′) is the Fermi level at which those charges tie. Levels are counted from the same method's conduction edge in the perfect cell, with its atoms at rest, so a negative one is in the gap and a positive one in the band. That edge is at Γ, from a 2×2×2 mesh. Electrons that spread over more than a quarter of the atoms are the band's, and give no value. Atoms' shares and charges, lengths and harmonic wavenumbers are r²SCAN's. A free energy adds the ideal gas and three modes for each atom that comes or goes, and no other change in the film's vibrations or edges. To see whether the glass itself had relaxed, each full shell's form was undone, with any missing O put back in the best of up to 25 holes. A form one hop away wasn't, and may include such a gain. It's the end of one of the lowest few hops, and others may end lower. In, Ga and Zn count as bonded to O within 2.65, 2.35 and 2.5 Å, and to H within 2.45, 2.2 and 2.25. A bond to O is broken or made if it passes that by 0.15 Å on both sides. Coordinates are in Å from the O, the vacant site, the H or the middle of two H.", "film's_making": "The film is modelled by 8 cubic, periodic and stoichiometric cells of 168 atoms, with no surface and no hydrogen of their own. A learned potential cooled each from a melt, at 10 K/ps from 1,900 to 700 K, at no pressure. r²SCAN relaxed the cells to zero pressure, though a cube keeps a shear stress of about 1 GPa, and aged them: it put a vacancy (neutral, and +2) or a proton at each O, or a hydride beside each metal atom, relaxed, undid that and relaxed again, and kept any form that was over 0.04 eV lower with no O–O or metal–metal bond. A wider search can still find lower ones. A sputtered or ALD film isn't made so, and its structure may differ.", "known_errors": "At 34 sites r²SCAN's search was repeated with twice the effort and another seed. Of their 60 forms, 49 kept their energy within 0.05 eV. Seven came out lower, by up to 0.4 eV (about 30% of r²SCAN's gap), and four higher, by up to 0.75. Forms in five compositions were relaxed again in cells eight times as large, in r²SCAN at the lower cutoff and with no new search. Some bare vacancies then gave their electrons to the band, and fell by 0.4 to 1.5 eV (30% of r²SCAN's gap or more), so the small cell can hold forms that a film wouldn't. They were all three neutral ones whose filled level lay within 0.3 eV of the conduction edge, three of 13 from there to 0.7, and seven of nine at +1 within 0.6, but none of 13 deeper forms. With electrons kept at the defect, 39 levels moved by 0.05 eV (root mean square; 4% of that gap), and 81 formation energies by 0.06, but 20 others, in which more than five atoms move over 0.5 Å, by 0.18 (15%). At the same structures, 16 r²SCAN levels differed in VASP by 0.04 eV, and 40 formation energies by 0.07 (root mean squares; 3 and 5% of the gap). From each method's conduction edge, 29 levels lay on average 0.57 eV higher in r²SCAN than in the RPA with G₀W₀'s edge, and 0.40 higher in HSE06 (19 and 14% of G₀W₀'s gap). DD-PBE0's and HISS's differed from the RPA's by 2 and 5% of it (root mean squares), though their gaps are 17% wider. Those tests were made before starts that rearrange the film were added at −1. With about twice the starts, that form's energy then stayed within 0.05 eV at 11 of 16 sites, fell at two, by up to 0.7 eV (about half of r²SCAN's gap), and rose at three, by up to 0.5. In cells eight times as large, 20 forms with two electrons trapped beside one H were relaxed again too. Five of the nine whose filled level lay over r²SCAN's conduction edge or within 0.3 eV of it gave them to the band, but none of 11 deeper ones. With their electrons kept, their levels moved by 0.05 eV (root mean square; 3% of r²SCAN's gap). ", "lab_check": "We found no measured thermodynamic level or formation energy of this defect in an amorphous film, so those and their trends with composition are unchecked. In crystalline ZnO, r²SCAN makes H on an O site a shallow donor, as is observed. Five of hydrogen's harmonic wavenumbers in crystalline ZnO and In₂O₃ were 5.3% from measured ones in r²SCAN (root mean square, with the stretches' anharmonicity taken out), which just misses our bar of 5%. This defect's two were 8% low and 5% high. HSE06's gap of amorphous InGaZnO₄ is 21% under measured ones, and DD-PBE0's and HISS's are 8 to 9% over.", "cell": {"atoms": "In24 Ga24 Zn24 O96", "side_Å": 12.85, "film's_density_g/cm³": 5.84}, "site": "cell 7, site 105 (In2Zn), an O that was chosen at random, apart from its cell's others", "that_O_in_the_perfect_film": {"its_metals_(and_how_many_O_each_has)": "Zn at 2.01 Å (5 O), In at 2.06 Å (5 O), In at 2.06 Å (5 O)", "Bader_charge_e": -1.27, "electron's_potential_energy_over_the_mean_at_O_eV": 0.58, "atoms_within_3.5_Å_xyz": "O 0.00 0.00 0.00; Zn -1.58 1.07 -0.62; In 1.01 1.29 1.24; In -0.93 -1.72 0.67; O -2.08 -1.21 -1.08; O -0.70 2.47 0.81; O 0.70 -2.23 -1.53; Ga -0.75 -1.45 -2.35; Zn 2.47 -1.42 -1.21; O 2.06 -0.21 2.34; O 2.09 2.34 -0.28; O -0.34 0.14 -3.25; O 2.38 0.40 -2.21; Ga 0.99 1.39 -2.88; O -2.30 -1.04 2.25; O 0.44 -2.90 1.72"}, "cell's_gap_eV": {"r²SCAN": 1.25, "HSE06": 2.35, "DD-PBE0": 3.3, "HISS": 3.25, "HSE06, relaxed": 2.42}, "calculated_static_permittivity_in_the_correction": 13.1, "charges": [{"charge": "+1", "starting_structures": "28", "hydrogen_is": "H on metal", "hydrogen": [{"nearest_O_Å": 2.628, "its_metals": "In at 1.86 Å (5 O), In at 1.88 Å (4 O)", "Bader_charge_e": -0.45}], "from_the_chosen_site_Å": 0.56, "film's_change": {"furthest_move": "O by 0.35 Å"}, "atoms_within_3.5_Å_xyz": "H 0.00 0.00 0.00; In -1.07 -1.51 0.25; In 0.75 1.47 0.90; O 0.37 -1.88 -1.80; O -1.03 2.41 0.26; O 1.83 0.01 1.97; O -2.21 -0.72 -1.42; Zn -2.09 1.37 -1.14; O 0.25 -2.69 1.34; Zn 2.26 -1.19 -1.64; O -2.44 -0.80 1.77; O 1.73 2.51 -0.68; Ga -0.99 -1.14 -2.80; Zn 1.16 -1.65 2.76; O 2.09 0.65 -2.65", "H's_wavenumbers_cm⁻¹": [1645, 727, 642], "formation_energy_eV": {"r²SCAN": 2.46, "HSE06": 2.5, "DD-PBE0": 2.92, "HISS": 3.1}, "of_which_the_images'_correction_in_r²SCAN_eV": 0.11, "to_add_for_a_free_energy_eV": {"for its O, against 0.2 bar of O₂": {"100 °C": -0.39}, "for its H, against 0.05 bar of H₂": {"100 °C": 0.3, "250 °C": 0.42}, "note": "Those two gases can't be in equilibrium together. In H₂, water sets a far lower potential for O, which wasn't calculated."}}, {"charge": "0", "starting_structures": "5, of which 3 gave electrons to the conduction band", "hydrogen_is": "H on metal", "hydrogen": [{"nearest_O_Å": 2.451, "its_metals": "Ga at 1.74 Å (4 O), Zn at 1.79 Å (4 O)", "Bader_charge_e": -0.51}], "trapped_electrons": {"of_the_highest_filled_level": "In with 5 O has 20% (and gains 0.34 e), In with 4 O has 14% (and gains 0.29 e)", "closest_of_those_metals": "In–In at 3.34 Å, against 3.62 in the perfect film"}, "from_the_chosen_site_Å": 1.4, "film's_change": {"furthest_move": "Ga by 0.34 Å"}, "trapped_electrons'_Kohn–Sham_level_eV": {"r²SCAN": -0.12, "HSE06": -0.66, "DD-PBE0": -1.51, "HISS": -1.19, "HSE06, relaxed": -0.71}, "formation_energy_eV": {"r²SCAN": 3.85, "HSE06": 3.76, "DD-PBE0": 3.81, "HISS": 4.18, "HSE06, relaxed": 3.76}}, {"charge": "−1", "starting_structures": "78, of which 52 gave electrons to the conduction band, 3 trapped their charge elsewhere in the film and 2 went to another place or bonding", "hydrogen_is": "H on metal", "hydrogen": [{"nearest_O_Å": 2.433, "its_metals": "Ga at 1.66 Å (4 O), Zn at 1.77 Å (4 O)", "Bader_charge_e": -0.51}], "trapped_electrons": {"of_the_highest_filled_level": "In with 4 O has 19% (and gains 0.62 e), In with 4 O has 15% (and gains 0.48 e)", "closest_of_those_metals": "In–In at 2.90 Å, against 3.62 in the perfect film"}, "from_the_chosen_site_Å": 1.53, "film's_change": {"furthest_move": "In by 0.46 Å"}, "atoms_within_3.5_Å_xyz": "H 0.00 0.00 0.00; Ga 0.81 0.33 -1.42; Zn -1.72 0.20 0.40; O -0.42 -0.89 -2.23; O -0.79 1.34 1.94; O 2.01 1.20 0.96; In 0.89 0.04 2.41; O 2.35 -0.65 -1.05; O 0.61 2.19 -1.38; O -2.18 0.95 -1.31; Zn 0.12 2.63 0.68; Ga -0.77 -2.39 -1.19; O -1.94 -2.01 0.21; In -0.71 -2.36 2.04; O 0.68 -3.12 -0.31", "H's_wavenumbers_cm⁻¹": [1640, 1070, 780], "trapped_electrons'_Kohn–Sham_level_eV": {"r²SCAN": -0.13, "HSE06": -0.73, "DD-PBE0": -1.57, "HISS": -1.24}, "formation_energy_eV": {"r²SCAN": 4.05, "HSE06": 3.66, "DD-PBE0": 3.31, "HISS": 3.69}, "of_which_the_images'_correction_in_r²SCAN_eV": 0.09, "to_add_for_a_free_energy_eV": {"for its O, against 0.2 bar of O₂": {"100 °C": -0.39}, "for its H, against 0.05 bar of H₂": {"100 °C": 0.33}, "note": "Those two gases can't be in equilibrium together. In H₂, water sets a far lower potential for O, which wasn't calculated."}}], "level_(+1/−1)_from_the_conduction_edge_eV": {"r²SCAN": 0.8, "HSE06": 0.58, "DD-PBE0": 0.19, "HISS": 0.3}, "stable_charge_at_the_conduction_edge,_before_any_hop": {"r²SCAN": "+1", "HSE06": "+1", "DD-PBE0": "+1", "HISS": "+1"}, "those_methods_agree_on_it": true, "notes": ["At charge +1, relaxing in HSE06 led to another structure, with a move of 0.7 Å, so that has no value.", "At charge 0, in r²SCAN, the highest filled level lies over the conduction edge or within 0.6 eV of it, so in a larger cell the band may take its electrons.", "At charge 0, the program warns of unconfirmed_state in relaxed HSE06.", "At charge −1, in r²SCAN, the highest filled level lies over the conduction edge or within 0.3 eV of it, so in a larger cell the band may take its electrons.", "At charge −1, relaxing in HSE06 led to another structure, with a move of 0.5 Å, so that has no value."], "note_on_the_runs": "A run of rough relaxations has up to four, with the time of all and the steps of the longest.", "run_times": ["rough r²SCAN relaxations of a search, in our DFT code, 15 runs (168 atoms): 43 to 365 s each on 8 vCPUs (AMD EPYC).", "relaxations with a learned potential, and not DFT, 2 runs (168 atoms): 3 to 9 s each on one shared H100.", "rough r²SCAN relaxations of a search, in our DFT code, 30 runs (168 atoms): 127 to 3,682 s each on 4 vCPUs (AMD EPYC, Intel Xeon).", "r²SCAN relaxation and single point, in our DFT code, 3 runs (168 atoms): 190 to 377 s each on 8 vCPUs (AMD EPYC).", "single points in HSE06, DD-PBE0, HISS, with the search for lower states, in our DFT code, 2 runs (168 atoms): 38 to 54 s each on one H200.", "HSE06 relaxation and single point, in our DFT code, 2 runs (168 atoms): 22 to 26 s each on one H200.", "r²SCAN force constants by finite differences, in our DFT code, 3 runs (168 atoms): 233 to 416 s each on 8 vCPUs (AMD EPYC, Intel Xeon).", "single points in HSE06, DD-PBE0, HISS, with the search for lower states, in our DFT code, 2 runs (168 atoms): 42 to 152 s each on one H100.", "HSE06 relaxation and single point, in our DFT code, 2 runs (168 atoms): 25 to 75 s each on one H100.", "the molecule O₂ in each method, in our DFT code (2 atoms): 231 s on 8 vCPUs (AMD EPYC).", "the molecule H₂ in each method, in our DFT code (2 atoms): 114 s on 8 vCPUs (AMD EPYC).", "r²SCAN relaxation and single point, in our DFT code (168 atoms): 13 s on one H200.", "single points in r²SCAN, HSE06, DD-PBE0, HISS, with the search for lower states, in our DFT code (168 atoms): 134 s on one H200.", "single points in HSE06, with the search for lower states, in our DFT code (168 atoms): 43 s on one H200."]}